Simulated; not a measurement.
{"step": "Ir(CH2CHCH2)3* → Ir(CH2CHCH2)2(CH2CCH2)* + H*", "covered_by": "H*, 10 in the cell, or 5.5 a nm²", "face": "Ir(211)", "about": "Part of a network of reactions for the thermal atomic layer deposition of Ir on itself. The slab was cut from the crystal at rev-vdW-DF2's lattice (a = 3.859 Å), and is 8.5 Å thick, with its lowest 50% of atoms held. It has (111) terraces three atoms wide, between (100) steps. In rev-vdW-DF2's tests of this slab with Cl, CO and an adatom, a finer k-mesh than the energies' moved an energy of adsorption by up to 0.008 eV (0.4%), a wider cell (where the site was the same) by 0.009 eV (0.5%), and more held layers by 0.02 eV (1.2%), where the percentages are of those energies' mean size.", "method": "Plane-wave PAW DFT in our DFT code. rev-vdW-DF2 made the structures and vibrations, from starts that learned potentials proposed, and r²SCAN+rVV10, optB88-vdW and RPBE are single points on those structures. optB88-vdW is close kin to rev-vdW-DF2, so their agreement shows little. RPBE has no dispersion, so it binds large fragments too weakly, to the slab and to each other. A star marks what is adsorbed. Energies are electronic, with no zero-point energy unless they say so. PET-MAD ran with D3 dispersion. The slab is Ir120, with its lowest 60 atoms held, in a cell of 1.82 nm² by 25 Å, with a dipole correction. Its k-mesh is 2×2 shifted for structures and 2×2 shifted for energies, which are extrapolated from a Gaussian smearing of 0.2 eV. Each energy had a search for lower electronic states. rev-vdW-DF2's also tested for a magnet, and the other methods have spin only where it found one. In a bond or a structure the slab's atoms are marked (s) and the layer's (l), and z is from the slab's highest atom under the layer alone. Atoms count as bonded within 1.22 times the sum of their covalent radii plus 0.1 Å, and hollows of different stacking aren't told apart. Wavenumbers are with the slab held still, so by the reduced mass the stretch of a bond to one of its atoms is too low, by up to about half where that atom is much the lighter. The layer is held still too, so the stretch of a heavy atom's bond to one of its light atoms can be several times too low. The layer's copies are spectators, and whatever the equation names is added to them. Every structure has that same count, which stay whole on the slab but are arranged anew, and its energy is taken against the layer alone, as its own search arranged it, which needn't be the lowest way. What is added can squeeze the spectators into the rest of a small cell, which can cost more than on a wide face at this coverage. Only a metal atom that is added, bare or in a complex, may bond to spectators, and not if one of its ligands is their like. Any other bond to one counts as another species, and so as another step. Whether such a layer would form, or last at a process's temperature, isn't tested here. Each reactant and product is at its lowest found, in a cell of its own with the whole layer. But Ir(CH2CHCH2)3* was sought by landing the free molecule, so a lower form may lie behind a barrier. A path may pass through such a form, and the values still count from the given one.", "the_layer_alone_in_rev-vdW-DF2": {"copies_by_their_bonds": {"H to 2 Ir": 10}}, "search": "The learned potential PET-MAD began 18 scans and 40 guesses with the bonds half made, tried tops in 64 further arrangements of the spectators, and refined the lowest. DFT tried 2 of its lowest paths, and a lower one may exist. Moves between sites, of the spectators too, are taken to be faster than the step.", "known_errors": ["Against 15 barriers of small molecules on Ru, Rh, Ir and NiAl, derived from measurements (three are those of functionals that match molecular beams, one of them RPBE), the mean absolute error was 0.41 eV (46% of the mean size) in rev-vdW-DF2, 0.50 (55%) in r²SCAN+rVV10, 0.35 (39%) in optB88-vdW and 0.16 (18%) in RPBE. On average rev-vdW-DF2 put the 7 from the gas 0.56 eV (77%) too low, the 5 splittings on the surface 0.29 eV (31%) too low and the 3 recombinations 0.28 eV (22%) too high. In rev-vdW-DF2, 29 differences between them of over 0.2 eV (0.87 on average) were 58% off, and 86% had the right sign. So rev-vdW-DF2 missed our pass mark (0.2 eV and 25%, with differences under 50% off and 85% right in sign). RPBE met it. Trends between faces are barely tested. No measured case had a halogen, a precursor or a large ligand, or was on Mo or a silicide.", "In all 26 whole reactions that were checked against tabulated enthalpies (of metal halides, carbonyls and RuO₄), all four methods put the way from the gaseous precursor to the film too far uphill, by a mean 1.6 to 1.9 eV a molecule (47% to 57% of the mean size). Their spread doesn't show this error, and how it's shared among the steps is unknown.", "That check is of clean faces. Among spectators only two values were checked, water's binding among O on Ru and CO's barrier to burning among O on Rh (with 0.44 of a layer, against the measured 0.5), and the mean absolute error was 0.18 eV (20% of the mean size) in rev-vdW-DF2, 0.33 (37%) in r²SCAN+rVV10, 0.18 (21%) in optB88-vdW and 0.27 (30%) in RPBE. These are too few for a pass.", "A lower arrangement may exist. A fragment that is no step's reactant has seldom had such a start.", "Of 161 random states and tops on covered faces, a search twice as long from another seed found one lower by over 0.1 eV for 29 (18%), by 1.12 eV at most, and only a higher one for 25. It found one for 1 of the 2 that had none.", "In 14 random cases with no spin in the narrower cells, VASP's r²SCAN+rVV10 gave the saddles' heights over their two ends within 0.008 eV of this program's on average (1.0% of their mean size), and 0.04 eV at worst."], "outcome": "The top is a saddle that was converged on DFT's forces, with a negative curvature along its mode. DFT relaxations from its two sides gave the structures before and after it. Those could stop at 0.05 eV/Å, so either may be a shelf and no true minimum.", "top_above_the_reactants_eV": {"covered": {"rev-vdW-DF2": 0.68, "r²SCAN+rVV10": 0.91, "optB88-vdW": 0.65, "RPBE": 0.84, "range": "0.26 eV, 34% of their mean size (0.26 eV without RPBE)"}, "clean": {"rev-vdW-DF2": 1.22, "r²SCAN+rVV10": 1.19, "optB88-vdW": 1.36, "RPBE": 1.47}}, "top_above_the_free_molecule_eV": {"covered": {"rev-vdW-DF2": -2.94, "r²SCAN+rVV10": -3.54, "optB88-vdW": -2.71, "RPBE": 0.18, "range": "3.72 eV, 159% of their mean size (0.83 eV without RPBE)", "signs": "differ, but only by RPBE's"}, "clean": {"rev-vdW-DF2": -4.3, "r²SCAN+rVV10": -5.13, "optB88-vdW": -3.97, "RPBE": -1.39}}, "rise_of_the_top_from_the_clean_face_eV": {"rev-vdW-DF2": 1.36, "r²SCAN+rVV10": 1.59, "optB88-vdW": 1.26, "RPBE": 1.57, "range": "0.33 eV, 23% of their mean size (0.33 eV without RPBE)", "signs": "agree"}, "rates": {"about": "By transition-state theory, at kT/h over the highest in free energy of the top and the two sides, with no tunnelling, diffusion or count of equivalent paths. Where two fragments meet, a constant is per site, and is to be multiplied by both coverages. The adsorbate's atoms vibrate harmonically on a rigid slab, with imaginary modes and those under 50 cm⁻¹ raised to that, which understates the entropy of what is loosely bound. They leave out the layer's own vibrations and the entropy of its arrangements. The products apart have no energy here, so no rise to them is counted.", "°C": [200, 300, 400], "forward": {"rev-vdW-DF2_zero_point_change_to_the_top_eV": -0.12, "rev-vdW-DF2_prefactor_over_the_top_at_300_°C_per_s": "2.0e+12", "log10_rate_constant_per_s": {"rev-vdW-DF2": [6.2, 7.3, 8.1], "r²SCAN+rVV10": [3.8, 5.3, 6.4], "optB88-vdW": [6.6, 7.6, 8.3], "RPBE": [4.5, 5.9, 6.9], "range": [2.8, 2.3, 1.9], "range_without_RPBE": [2.8, 2.3, 1.9]}}, "from_the_gas": {"about": "Of an ideal gas that is trapped at every collision, and then either leaves or takes this step, on 15 sites a nm². It assumes a free way to where the path begins, which may be a ready hole in the layer, so the real chance may be orders of magnitude lower.", "collisions_per_site_and_s_at_10_Pa": [4500.0, 4100.0, 3800.0], "log10_chance_per_collision_if_the_way_in_is_free": {"rev-vdW-DF2": [0.0, 0.0, 0.0], "r²SCAN+rVV10": [0.0, 0.0, 0.0], "optB88-vdW": [0.0, 0.0, 0.0], "RPBE": [-7.7, -7.6, -7.4], "range": [7.7, 7.6, 7.4], "range_without_RPBE": [0.0, 0.0, 0.0]}}}, "in_rev-vdW-DF2": {"apart": {"Ir(CH2CHCH2)3*": "Ir to 5 Ir; C to 1 Ir (×4); C to 2 Ir; H to 1 Ir", "H*": "H to 2 Ir"}, "along_the_path": {"before": {"eV_against_the_top_on_the_structures_mesh": -0.37, "parting_C21–H22_Å": 1.12, "bonded": "Ir to 5 Ir; C to 1 Ir (×5)"}, "top": {"eV_against_the_top_on_the_structures_mesh": 0.0, "parting_C21–H22_Å": 1.61, "bonded": "Ir to 5 Ir; C to 1 Ir (×5); H to 1 Ir"}, "after": {"eV_against_the_top_on_the_structures_mesh": -0.34, "parting_C21–H22_Å": 2.61, "bonded": "Ir to 5 Ir; C to 1 Ir (×5); H to 1 Ir"}}, "at_the_top": {"bonds_to_the_slab_Å": {"Ir1–Ir(s)": [2.67, 2.71, 2.74, 2.78, 2.83], "C2–Ir(s)": [2.14], "C10–Ir(s)": [2.15], "C15–Ir(s)": [2.12], "C18–Ir(s)": [2.19], "C21–Ir(s)": [1.99], "H22–Ir(s)": [1.7]}, "own_bonds_Å": {"Ir1–C5": 2.26, "C2–C5": 1.49, "Ir1–C7": 2.18, "C5–C7": 1.41, "Ir1–C13": 2.3, "C10–C13": 1.49, "C13–C15": 1.48, "C18–C21": 1.5, "Ir1–C23": 2.22, "C21–C23": 1.49}, "bader_charge_e": -0.27, "bader_charges_e": {"Ir1": 0.3, "C2": -0.11, "C5": -0.05, "C7": -0.09, "C10": -0.1, "C13": -0.07, "C15": -0.12, "C18": -0.09, "C21": -0.13, "C23": -0.1}, "work_function_eV": {"the_layer_alone": 5.71, "with_it": 4.87}, "wavenumbers_cm-1": "735i 92 105 123 135 147 155 187 201 220 243 278 307 330 368 391 405 447 461 471 487 513 531 560 578 660 682 690 695 753 791 810 864 881 907 922 929 946 984 988 1004 1013 1032 1044 1054 1064 1079 1106 1128 1149 1161 1232 1271 1353 1362 1368 1389 1400 1429 1466 1615 2897 2926 2928 2931 2940 2944 2962 2987 2990 3005 3006 3027 3054 3089", "to_the_nearest_spectators_Å": ["H25–H(l) 2.09", "H22–H(l) 2.26", "C10–H(l) 2.43"], "structure_Å": "Ir1 0.00 0.00 0.91; C2 0.74 3.22 1.35; H3 1.59 3.59 1.94; H4 -0.05 3.99 1.36; C5 0.22 1.97 2.00; H6 -0.76 2.11 2.47; C7 1.05 0.98 2.55; H8 2.13 1.03 2.36; H9 0.77 0.51 3.49; C10 -2.72 0.51 2.20; H11 -2.65 1.44 2.77; H12 -3.73 0.08 2.32; C13 -1.63 -0.47 2.46; H14 -1.06 -0.33 3.39; C15 -2.04 -1.86 2.14; H16 -1.37 -2.63 2.53; H17 -3.09 -2.10 2.39; C18 3.57 -2.90 1.77; H19 3.11 -3.88 1.98; H20 4.11 -2.54 2.66; C21 2.54 -1.97 1.22; H22 3.47 -0.67 1.38; C23 1.24 -1.60 1.83; H24 1.32 -1.46 2.93; H25 0.59 -2.47 1.64; Ir(s) -0.35 1.41 -1.41; Ir(s) 0.19 -1.26 -1.43; Ir(s) 2.07 0.55 -0.75; Ir(s) -2.54 0.93 0.10; Ir(s) -1.98 -1.75 0.02; Ir(s) 1.50 3.20 -0.65; Ir(s) 4.99 -3.09 0.11; Ir(s) 2.62 -2.16 -0.76; Ir(s) 4.49 -0.37 0.06; H(l) 0.18 -3.99 0.25; H(l) 4.85 1.09 1.00; H(l) -2.24 2.51 0.90"}}, "doubts": ["The barrier to getting through the layer from the gas has no estimate here, and may be what limits this step."], "run_times": ["a search for a fragment's layers with the learned potential PET-MAD (163 atoms): 3,599 s on 16 vCPUs (AMD EPYC).", "anneals by molecular dynamics, and relaxations with a learned potential, and not DFT (130 atoms): 64 s on one shared H100.", "relaxations with a learned potential, and not DFT (130 atoms): 1 s on one shared H100.", "rev-vdW-DF2 relaxation of a slab in our DFT code, 4 runs (130 atoms): 131 to 173 s each on 16 vCPUs (AMD EPYC).", "rev-vdW-DF2 single point on a slab in our DFT code, with a search for lower electronic states, 4 runs (130 to 155 atoms): 121 to 486 s each on 16 vCPUs (AMD EPYC).", "a search for a fragment's poses with the learned potential PET-MAD (145 atoms): 1,991 s on 16 vCPUs (Intel Xeon).", "a search for a step's saddles with the learned potential PET-MAD, 2 runs (145 to 155 atoms): 952 to 1,901 s each on 16 vCPUs (Intel Xeon).", "a search for a fragment's poses among spectators with the learned potential PET-MAD (155 atoms): 2,537 s on 16 vCPUs (Intel Xeon).", "rev-vdW-DF2 search for a saddle and its ends in our DFT code, with the learned potential PET-MAD choosing the steps (155 atoms): 2,216 s on 16 vCPUs (AMD EPYC).", "r²SCAN+rVV10 single point on a slab in our DFT code, with a search for lower electronic states, 2 runs (130 to 155 atoms): 543 to 549 s each on 16 vCPUs (Intel Xeon).", "optB88-vdW single point on a slab in our DFT code, with a search for lower electronic states, 2 runs (130 to 155 atoms): 90 to 171 s each on 16 vCPUs (AMD EPYC, Intel Xeon).", "RPBE single point on a slab in our DFT code, with a search for lower electronic states, 2 runs (130 to 155 atoms): 70 to 132 s each on 16 vCPUs (AMD EPYC, Intel Xeon).", "rev-vdW-DF2 force constants of an adsorbate by finite differences in our DFT code, 5 runs (155 atoms): 1,113 to 3,185 s each on 16 vCPUs (AMD EPYC, Intel Xeon)."]}